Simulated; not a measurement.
{"property": "capture of carriers at a defect's level", "host": "wurtzite GaN", "formula": "GaN", "space_group": "P6_3mc", "defect": "Sc on a site of Ga next to an interstitial N", "symbol": "Sc_Ga–N_i", "level": "(0/-1)", "series": ["Capture at the levels of Sc_Ga–N_i in wurtzite GaN", "Capture at the (0/-1) level of Sc_Ga in wurtzite GaN, alone and with a neighbouring defect", "Capture at the (0/-1) level of N_i in wurtzite GaN, alone and with a neighbouring defect"], "method": "Every value is calculated by DFT, and not measured, in our plane-wave PAW DFT code. Each is under its method's name: the screened hybrid HSE06; DD-r²SCAN, which is r²SCAN with a share of 1/ε∞ = 0.184 of unscreened exact exchange; the middle-range hybrid HISS; or plain r²SCAN, whose gap is too narrow. The cell has 156 sites, on r²SCAN's lattice, with one mean-value k-point and smooth cutoffs centred on 480 eV (HSE06 and HISS) and 510 eV (DD-r²SCAN and r²SCAN). Each charge's start came from a search of many sites, shapes and spins in r²SCAN and HSE06, on an earlier build. HSE06 relaxed those starts. To find two states that a downhill path joins, one charge's structure is then given the other charge and relaxed. Each method relaxed both states at those spins, and followed each along the line through the minima, with closed shells kept unpolarised. Lower electronic states were searched for at both minima's structures, and not at the other points. The points take a looser SCF tolerance than the default, which moved a test's energy by under 0.2 meV. Where the carrier leaves its orbital on the defect, the difference of the two curves is extended as a straight line. Levels have Kumagai and Oba's correction (Phys. Rev. B 89, 195205), and count from that method's own band edges. The ions beyond the cell are added, as a second vibration that a point charge displaces, to the relaxation energies, Huang–Rhys factors, light, barriers and cross-sections. Cross-sections follow Alkauskas, Yan and Van de Walle (Phys. Rev. B 90, 075202), on each method's anharmonic curves. All take HSE06's electron–phonon coupling with the bands within 26 meV of the edge, uncorrected for the cell's charge, and a point charge's Sommerfeld factor at HSE06's harmonic mean mass. That analysis is by our own code. There is no spin–orbit coupling, dispersion term, vibrational entropy or narrowing of the gap by vibrations.", "lab_check": {"result": "This kind missed most of the marks that were set before it was compared with measurements. Only its levels passed. The figures are HSE06's, mostly for Si, Ge and GaN, and no gate oxide or silicon nitride was checked.", "levels": "Passed in HSE06 and DD-r²SCAN, and missed in the other two. 55 of 57 were found, and missed by 0.13 eV on average (10% of the gap), and by up to 0.67. DD-r²SCAN's missed by 0.13, HISS's by 0.18 and r²SCAN's by 0.28. Differences within a host missed by 0.14 eV, which is 90% of their mean size, though those over 0.2 eV had the right sign in 93% of pairs. The only three in oxides (Ga₂O₃ and ZnO) were all about 0.4 eV too shallow (34 to 71% of their depth). HSE06's gaps of GaN and AlN are 8% too narrow, and the other hybrids' 5 to 16% too wide. Oxides' gaps may be further off.", "relaxation_energies": "Missed. 20 were too large by 0.17 eV on average (53% of the measured mean), as an offset and not a factor, and the other hybrids' were larger still. In GaN about 0.07 eV of that comes from how the measured ones are defined. Changes within a host were good to 28%, and those over 0.1 eV had the right sign in 96% of pairs. Ten phonon energies were 37% too low, largely as they leave out the ions beyond the cell.", "light": "Missed. All 16 energies were too low, by 0.45 eV on average (17%; DD-r²SCAN's missed by 12% and HISS's by 11%) and by up to 1.3 in ZnO, though changes over 0.2 eV within a host all had the right sign. Ten widths in GaN were within 11% on average, but their order was unreliable.", "cross_sections": "Missed badly. 30 of 44 got a value. The 16 that release under three times their relaxation energy were off by a median factor of 10, and by up to 10⁵. The other 14 were off by a median factor of about 6,000, and by up to 10¹⁰ or more, nearly all too low, as were all 7 at attractive centres.", "barriers": "Missed. The cross-sections' own had a value for only 11, which missed by 0.02 eV on average, or as much as their size. Of the 16 classical barriers on the curves, 8 were under 0.1 eV, and the rest were 0.12 to 2.3 eV. So a high barrier or a small cross-section here doesn't show that the real capture is slow."}, "known_error": "A random sample, of 69 levels of 25 defects, was repeated in HSE06 in a cell about twice as large, at one k-point. In gaps over 2 eV the levels moved by 0.3% of the gap on average, the relaxation energies by 1.5% of their mean and the barriers by 5% of theirs. In narrower gaps those were 1.3%, 7% and 27%, the last mostly in a few cases. Cross-sections typically moved under twofold, but at worst by over 10⁵ (in Ge). By the later, fuller set of those repeats, about one in nine distances between the minima, and one in seven Huang–Rhys factors, moved by 10% or more. Searching 26 crossings in all coordinates changed their barriers by about 20% of their mean, and lowered 5 by over 0.1 eV. In a small cell, VASP's HSE06 repeated 172 sums of the two relaxation energies to 0.3% of their mean in the wider gaps, and to 0.5% in the narrower. In one more it ended in another electronic state, and was 55% higher. A barrier that rests on an extended curve is rough. Searching 61 defects again, with three times the random moves, found a lower state at 7 of their 183 stable charges (4%).", "definitions": "Q is the mass-weighted distance along the straight line from the higher charge's minimum (x = 0) to the lower's (x = 1). A charge's relaxation energy is its energy at the other's structure above its own minimum. Its phonon energy is from the cell's curvature along Q about that minimum, and its Huang–Rhys factor counts the phonons in its relaxation. A barrier on the curves is the least classical energy at which the two states meet, with the carrier at its band's edge. Tunnelling or a crossing off the line can make a real activation energy far lower, and a repulsive centre's field adds to it. Marcus's is (released − λ)²/4λ, for the mean relaxation energy λ, where the two are within twofold. A capture is inverted if it releases more than the final charge's relaxation energy. Light's energies are vertical ones, between the level and that band's edge. They're given where they lie in the gap and both charges keep the carrier on the defect, and don't show that it glows. A width is at half height, for a Gaussian. It takes one vibration along the line for all those in the cell, and so is narrower than they would give wherever soft and stiff ones both take part. A cross-section is for direct capture by many phonons alone, into one final structure, and is the coefficient over √(3kT/m), with the density-of-states mass. It leaves out capture through excited or hydrogen-like states, other vibrations, Auger capture and light, so a real one can be far larger. The carrier is taken to be in its band, though many oxides trap holes by themselves. A host's atom between the sites, with an empty site beside it, has sometimes just swung aside by about 1 Å, with its bonds whole. A small v is a vacancy.", "notes_with_values_in_HSE06_unless_they_name_another_method": ["Some of these results are doubtful; see the notes after them."], "band_gap_eV": {"HSE06": 3.21, "DD-r²SCAN": 3.69, "HISS": 4.06, "r²SCAN": 2.36}, "level_above_valence_band_eV": {"HSE06": 2.4, "DD-r²SCAN": 2.66, "HISS": 2.85, "r²SCAN": 1.85}, "distance_between_the_minima_u½Å": {"HSE06": 3.26, "DD-r²SCAN": 3.46, "HISS": 3.51, "r²SCAN": 3.52}, "longest_move_of_an_atom_Å": {"HSE06": 0.49, "DD-r²SCAN": 0.55, "HISS": 0.57, "r²SCAN": 0.57}, "part_of_each_relaxation_energy_from_ions_beyond_the_cell_eV": 0.14, "states": [{"charge": 0, "net_spin_μB": 1, "structure_in_HSE06": "One Sc lies on a 4-fold site of Ga, with 5 N at 2.01 to 2.15 Å. One N lies 0.75 Å from a 4-fold site of N, with 1 N at 1.33 Å, 1 Ga at 1.84 Å and 1 Sc at 2.01 Å. Those two atoms are 2.01 Å apart. Of the host's other atoms, these have drawn apart: Ga–N from 1.95 to 2.94 Å.", "relaxation_energy_eV": {"HSE06": 0.97, "DD-r²SCAN": 1.02, "HISS": 1.09, "r²SCAN": 0.9}, "phonon_energy_meV": {"HSE06": 25, "DD-r²SCAN": 26, "HISS": 27, "r²SCAN": 25}, "Huang_Rhys_factor": {"HSE06": 34.0, "DD-r²SCAN": 36.0, "HISS": 36.0, "r²SCAN": 32.0}}, {"charge": -1, "net_spin_μB": 0, "structure_in_HSE06": "One Sc lies on a 4-fold site of Ga, with 5 N at 2.04 to 2.12 Å. One N lies 0.79 Å from a 4-fold site of N, with 1 N at 1.48 Å, 2 Ga at 1.83 to 1.98 Å and 1 Sc at 2.04 Å. Those two atoms are 2.04 Å apart. Of the host's other atoms, these have drawn apart: Ga–N from 1.95 to 2.94 Å.", "relaxation_energy_eV": {"HSE06": 0.88, "DD-r²SCAN": 0.91, "HISS": 0.91, "r²SCAN": 0.84}, "phonon_energy_meV": {"HSE06": 43, "DD-r²SCAN": 44, "HISS": 46, "r²SCAN": 43}, "Huang_Rhys_factor": {"HSE06": 19.0, "DD-r²SCAN": 19.0, "HISS": 18.0, "r²SCAN": 18.0}}], "electron_capture": {"reaction": "Sc_Ga–N_i(0) + e⁻ → Sc_Ga–N_i(-1)", "centre": "neutral", "energy_released_eV": {"HSE06": 0.81, "DD-r²SCAN": 1.03, "HISS": 1.21, "r²SCAN": 0.52}, "barrier_on_the_curves_eV": {"HSE06": 0.0, "DD-r²SCAN": 0.01, "r²SCAN": 0.08}, "Marcus's_barrier_eV": {"HSE06": 0.0, "DD-r²SCAN": 0.0, "HISS": 0.01, "r²SCAN": 0.04}, "emitted_light_eV": {"DD-r²SCAN": 0.12, "HISS": 0.3}, "absorbed_light_that_frees_the_carrier_eV": {"HSE06": 1.78, "DD-r²SCAN": 2.05, "HISS": 2.3, "r²SCAN": 1.42}, "direct_multiphonon_cross_section_at_300_K_cm²": {"HSE06": 7.4e-15, "DD-r²SCAN": 5.5e-15, "HISS": 8.8e-16, "r²SCAN": 4.9e-16}, "its_range_among_the_hybrids_in_decades": 0.9, "in_HSE06": {"coupling_eV_per_u½Å": 0.021, "coupling_taken_at": "Sc_Ga–N_i(-1)", "Sommerfeld_factor_at_300_K": 1.0, "coefficient_at_300_K_cm³_per_s": 1.9e-07, "cross_section_cm²": {"150 K": 1.2e-14, "450 K": 5.3e-15}, "its_activation_energy_near_300_K_eV": -0.02}}, "hole_capture": {"reaction": "Sc_Ga–N_i(-1) + h⁺ → Sc_Ga–N_i(0)", "centre": "attractive", "energy_released_eV": {"HSE06": 2.4, "DD-r²SCAN": 2.66, "HISS": 2.85, "r²SCAN": 1.85}, "Marcus's_barrier_eV": {"HSE06": 0.59, "DD-r²SCAN": 0.74, "HISS": 0.86, "r²SCAN": 0.27}, "emitted_light_eV": {"HSE06": 1.43, "DD-r²SCAN": 1.64, "HISS": 1.76, "r²SCAN": 0.95}, "its_width_at_0_K_eV": {"HSE06": 0.42, "DD-r²SCAN": 0.42, "HISS": 0.45, "r²SCAN": 0.39}, "absorbed_light_that_frees_the_carrier_eV": {"DD-r²SCAN": 3.57, "HISS": 3.76}, "doubts_on_the_cross_section": "With the coupling at Sc_Ga–N_i(-1) instead, HSE06 gives 1.9e-23 cm². An attractive centre often captures much faster through its hydrogen-like states.", "direct_multiphonon_cross_section_at_300_K_cm²": {"HSE06": 1.5e-20, "DD-r²SCAN": 1.4e-22, "HISS": 4.6e-23, "r²SCAN": 4.7e-17}, "its_range_among_the_hybrids_in_decades": 2.5, "in_HSE06": {"coupling_eV_per_u½Å": 0.041, "coupling_taken_at": "Sc_Ga–N_i(0)", "Sommerfeld_factor_at_300_K": 12.0, "coefficient_at_300_K_cm³_per_s": 1.5e-13, "cross_section_cm²": {"150 K": 9e-21, "450 K": 4.8e-20}, "its_activation_energy_near_300_K_eV": 0.05}}, "agreement_between_methods": {"the_level_lies": {"in the gap's upper half": "HSE06, DD-r²SCAN, HISS and r²SCAN"}, "the_lower_barrier_on_the_curves_is": {"the electron's": "HSE06, DD-r²SCAN, HISS and r²SCAN"}, "the_electron's_capture_is": {"not inverted": "HSE06 and r²SCAN", "inverted": "DD-r²SCAN and HISS"}, "the_hole's_capture_is": {"inverted": "HSE06, DD-r²SCAN, HISS and r²SCAN"}, "range_of_λ_among_the_hybrids_as_percent_of_its_mean": 7}, "atoms_in_HSE06": {"orbital_that_takes_the_carrier": "By Löwdin's projections at x = 0.4 and one k-point, which can make like atoms differ, it has 48% on N1 (mostly p) and 23% on N2 (mostly p), and 2% on the half of the atoms that is furthest from the defect.", "bonds_and_near_distances_that_change_most_Å_from_0_to_-1": ["Ga2–N1 2.543 → 1.983", "N6–Sc1 2.954 → 3.133", "N2–N1 1.333 → 1.476", "N2–Sc1 2.155 → 2.040", "N2–Ga3 1.918 → 1.826", "Ga2–N8 1.915 → 1.983"], "columns": "atom | place at x = 0, in Å from the defect's middle | move to x = 1, in Å | moments at x = 0 and 1, in μB | Bader charges likewise", "nearest_atoms": ["Sc1 | -0.33 0.12 -0.94 | 0.02 -0.01 0.16 | 0.02 0.00 | 1.91 1.91", "N1 | 0.33 -0.12 0.94 | 0.08 0.45 0.17 | 0.52 0.00 | -0.82 -1.20", "N2 | -0.89 0.38 1.13 | -0.17 -0.05 -0.02 | 0.21 0.00 | -1.02 -1.20", "Ga1 | 1.57 -0.99 1.98 | -0.08 0.09 -0.07 | 0.03 0.00 | 1.68 1.67", "N4 | -2.06 -0.92 -1.43 | 0.01 -0.01 0.00 | 0.00 0.00 | -1.74 -1.74", "N5 | 1.42 -0.93 -1.46 | -0.01 0.00 0.04 | 0.00 0.00 | -1.72 -1.74", "Ga3 | -2.12 -0.85 1.93 | -0.01 -0.06 -0.01 | 0.04 0.00 | 1.69 1.67", "N6 | -0.32 0.09 -3.89 | 0.00 0.00 -0.02 | 0.00 0.00 | -1.71 -1.70", "N7 | 1.25 2.83 1.25 | 0.06 0.12 0.00 | 0.00 0.00 | -1.68 -1.68", "N8 | -2.00 2.95 1.23 | 0.05 0.01 0.01 | 0.02 0.00 | -1.68 -1.68"]}, "curves_in_HSE06": {"columns": "x | Q in u½Å | the cell's energy in eV above its own minimum, of Sc_Ga–N_i(0) | of Sc_Ga–N_i(-1). Brackets mark a point that the curve leaves out, as one charge's electrons are changing their state there or before it, and a dash one that wasn't obtained.", "points": ["-1.36 | -4.44 | 2.598 | –", "-1.05 | -3.44 | 1.426 | (2.621)", "-0.76 | -2.47 | 0.654 | 1.738", "-0.44 | -1.43 | 0.186 | 1.150", "0.00 | 0.00 | 0.000 | 0.741", "0.20 | 0.65 | 0.030 | 0.596", "0.40 | 1.30 | 0.116 | 0.429", "0.60 | 1.96 | 0.264 | 0.242", "0.80 | 2.61 | 0.491 | 0.075", "1.00 | 3.26 | 0.827 | 0.000", "1.29 | 4.20 | 1.612 | 0.245", "1.44 | 4.69 | 2.229 | 0.635", "1.61 | 5.26 | 3.259 | 1.446", "1.78 | 5.79 | (4.620) | 2.657"]}, "host_crystal": {"primitive_cell_Å": ["3.1839 0.0000 0.0000", "-1.5920 2.7574 0.0000", "0.0000 0.0000 5.1846"], "supercell_matrix": [[3, -1, 1], [-2, -3, 2], [1, -2, -2]], "nearest_image_Å": 12.6, "means_over_directions_in_r²SCAN": {"optical_permittivity": 5.43, "static_permittivity": 9.95, "mean_longitudinal_optical_phonon_meV": 91}, "masses_of_one_band_and_valley_in_HSE06": {"electron": {"density_of_states": 0.2, "harmonic_mean": 0.2}, "hole": {"density_of_states": 1.4, "harmonic_mean": 0.51}}}, "notes_on_the_results": {"notes_with_values_in_HSE06_unless_they_name_another_method": ["When the lowest Sc_Ga–N_i(-1) was given a hole, it relaxed to a state 0.08 eV above the lowest Sc_Ga–N_i(0)."]}, "run_times": ["HSE06 relaxation and search for lower electronic states in our DFT code, 4 runs (157 atoms): 20 to 38 s each on one H100.", "HSE06 in our DFT code: both charges' relaxations, the points of both curves, and the searches for lower electronic states (157 atoms): 182 s on one H100.", "HSE06 relaxation of the perfect supercell, and band edges in the primitive cell, in our DFT code (156 atoms): 19 s on one H200.", "HSE06 electron–phonon couplings with the band edges in our DFT code (157 atoms): 118 s on one H100.", "DD-r²SCAN in our DFT code: both charges' relaxations, the points of both curves, and the searches for lower electronic states (157 atoms): 246 s on one H100.", "DD-r²SCAN relaxation of the perfect supercell, and band edges in the primitive cell, in our DFT code (156 atoms): 17 s on one H200.", "HISS in our DFT code: both charges' relaxations, the points of both curves, and the searches for lower electronic states (157 atoms): 273 s on one H100.", "HISS relaxation of the perfect supercell, and band edges in the primitive cell, in our DFT code (156 atoms): 28 s on one H200.", "r²SCAN in our DFT code: both charges' relaxations, the points of both curves, and the searches for lower electronic states (157 atoms): 964 s on 32 vCPUs (AMD EPYC 9755).", "r²SCAN relaxation of the perfect supercell, and band edges in the primitive cell, in our DFT code (156 atoms): 12 s on one H200."]}